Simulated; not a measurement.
{"film": "Rh", "face": "Rh(100)", "precursor": "Rh(CH2CHCHCH2)Cp", "co_reactants": ["O2"], "abbreviations": {"CpH": "cyclopentadiene, C5H6", "Cp": "cyclopentadienyl, C5H5"}, "about": "A calculated cycle of thermal atomic layer deposition (ALD), in growth on one face of the film itself, so it says nothing of nucleation on another material. Its values are calculated, and use a measurement only where they say so. The precursor and the process may never have been tried, and volatility wasn't calculated. * marks an adsorbed species, (g) a gas and (s) a solid. Formulas show which atoms are joined, and no multiple bonds.", "caveat": "In rev-vdW-DF2's tests of this slab with Cl, CO and an adatom, a finer k-mesh than the energies' moved an energy of adsorption by up to 0.01 eV (0.6%), a wider cell (where the site was the same) by 0.007 eV (0.4%), and more held layers by 0.02 eV (1.1%), where the percentages are of those energies' mean size.", "series": ["Thermal ALD on Rh(100) with O2, in which the metal's precursor changes", "Thermal ALD on Rh(100) from Rh(CH2CHCHCH2)Cp, in which the co-reactant changes", "Thermal ALD from Rh(CH2CHCHCH2)Cp and O2, in which the film or its face changes"], "conditions": "Rh(CH2CHCHCH2)Cp at 10 Pa for 2 s, then O2 at 100 Pa for 10 s, each followed by 5 s in vacuum.", "method": {"slab": "The slab was cut from the crystal at rev-vdW-DF2's lattice (a = 3.811 Å), and is 7.6 Å thick, with its lowest 60% of atoms held. In rev-vdW-DF2 its surface energy is 14% above that of the lowest face that was tried, (111).", "dft": "Plane-wave PAW DFT in our DFT code. Each adsorbed fragment and each step was calculated alone on a slab about 11 to 14 Å wide. Learned potentials proposed poses and paths, and rev-vdW-DF2 gave the structures and the adsorbates' harmonic vibrations. r²SCAN+rVV10, optB88-vdW and RPBE are single points on those. optB88-vdW is close kin to rev-vdW-DF2, so their agreement shows little. RPBE has no dispersion, and can leave a molecule unbound on those structures, which acts as a false barrier to its landing, so its kinetics means little for bulky precursors.", "network": "The steps were listed by rule: the loss of each ligand, the scissions of small fragments, chosen transfers of H and of ligands, and the ways to volatile products. A step outside that list may be faster. A metal complex or silane that any of our cycles doses is taken only in the pose in which it lands, even where a step makes it on the face. Some have a form that is lower by 0.2 to about 2 eV, so such a step can be far too slow. A larger ligand breaks down only by the one or two routes that a rough search with the learned potential PET-MAD found easiest, and takes H in one order. That choice matters: for one Ru precursor, adding other cycles' carbon fragments cut the growth 7 to 600 times, and the precursor's own deposition thousands of times.", "rates": "Harmonic transition-state theory, on the adsorbates' own modes less a saddle's lowest, with those under 50 cm⁻¹ raised to that, and ideal gases with their full entropy. There's no tunnelling, and equivalent paths count once. Diffusion and a molecule's landing in its adsorbed state are assumed to have no barrier. An atom joins or leaves a solid, with no barrier, as a bare adatom. On a flat face a lone one usually lies well above the solid, so the last ligand may leave more easily at a real step or island. A metal atom can also do so with one of the face's O, as at a kink, and in a further run with one halogen. Either can give etching, which may or may not be real. Where DFT's layers of a compound film's own elements, or of Al or Zn, gather into islands, atoms also pass straight between those and the solids, which can speed etching as well as growth, though a step's values are a lone adatom's. Other atoms first have to leave theirs.", "simulation": "Our own mean-field rate equations, with 15 sites a nm² and nothing fitted to measurements, ran from the clean face for up to 100 cycles. Residues can go on building up for thousands, so even a growth that isn't marked as still changing may later fall, or stop. By-products never return, one with a metal, Si or B but no C or H leaves no faster than its vapour pressure in that functional allows (where it isn't also a reactant, and the calculated solids and 100 Pa of O2 can make it up; RPBE's is often many powers of ten above the others', and can give false etching), and the face keeps its structure. In a cycle, residues stay on top and block the face, and a solid that their chemical potentials favour is only noted. The precursor was also run by itself, on the steps that all its cycles on this face share, and once more with its metal's carbides, nitrides, oxides and phosphides free to grow and one atomic layer of the film within reach. Any carbon of its own can also become graphite, with no barrier, in a third such run, and in no other. In those three its own O, and its N except on a nitride, are crowded as its other fragments are. No other solid has a surface of its own, so the model can miss the growth of an oxide that ends a real window. The cycles ended sooner only where they repeated exactly, or were very slow to integrate. Any others are marked as still changing if their deposit varied by over 5% plus 0.005 atoms a nm² in the last 30, unless they swing. A swing's mean can depend on the time steps. Bare foreign adatoms that are under 1e-20 a site name no solid, unless the face also holds islands of them, or bare carbon chains.", "crowding": "A fragment's binding weakens as in DFT's layers of it, or of one with the same two or more atoms other than H, and steeply beyond the densest, which a small cell can make too sharp for a large ligand. Any other, and NH3, is raised by the layer's spreading pressure times its van der Waals footprint, and if it's volatile by at most its binding. Any attraction in DFT's layers is left out, unless single atoms gather into islands. A gas with a calculated vapour pressure counts as volatile above 1e-4 Pa, a sharp switch that can itself start or stop the growth. Only this cycle's own layers lend their curves, so another cycle on this face may crowd the same fragment differently. A molecule that may lie on top of the layer takes almost no room, so one that evaporates slowly can pile up past a layer. A metal complex's saddle is raised as its reactants are, and any other by the mean of its two sides. There are no hydrogen bonds between unlike species, so NH3 and H2O are hindered too much. In 5678 of our rev-vdW-DF2 calculations of a fragment or a saddle in a layer of another, made after this rule was chosen, the mean rise was 0.52 eV, and 0.80 eV by this rule, whose mean error was 0.50 eV (77% of the rises' mean size). 40% of those layers were of O, CO, Cl or F, and 75% on pure metals. A full layer can jam, since a step's products need their whole size in it, which can give a false lack of growth. Growth can be very sensitive to those sizes: making one residue 7% smaller cut one cycle's a hundredfold, and giving fragments that differ only in H their own sizes, in place of one, moved some onsets by over 200 K, in several functionals alike. The model also assumes that H crowds only H, that bare metal atoms crowd only each other, that a co-reactant's own O, N, halogen, Si, B, Al or Zn species crowd only each other (but for O beside a halide or oxide precursor), and that all the rest crowd each other. In DFT's layers those groups do crowd each other. The assumption stands in for a real layer's defects and for reactions on top of it, so the groups' amounts can add up to more than a real face holds. One further run has a single group. Where a layer was calculated in two cells, and its lone fragment binds more strongly in the wider one than in the narrower, that gain is left out, as is any smaller repulsion."}, "checks_against_measurements": ["This model missed our pass mark against published processes (70% of each outcome right, and temperatures within 50 K, better than guessing their median and 75% in order). So did an earlier version, whose cases guided its changes. It ran at its own doses, on flat faces, and is fitted to no case, but wasn't built blind to any. Growth counted, self-limited or not, at any temperature that the paper tried, unless one foreign solid stayed favoured. The figures are rev-vdW-DF2's. Its new cases are too few for a pass. Of 6 processes that grew the metal, it grew it in 3, but all of those are just old cases with one more dose. In 6 that grew an oxide or a nitride, it grew no metal, but nothing else either. For 7 precursors, its temperatures of decomposition were a mean 219 K from the published ones (42% of the absolute temperature; +162 K with its sign), or 120 K (23%; +40 K) if their carbon can become graphite, against 85 K for guessing their median. Many of the published ones are only upper bounds, and one is disputed. On the old cases, which are no test of the changes, it grew the metal in 19 of the 24 that did (RPBE in 4, and rev-vdW-DF2 in 2 if every adsorbate crowds every other), and wrongly in 3 of the 11 that didn't. It was off by 78 K (16%; +58 K) in 18 lowest reported temperatures of growth, against 47 K for guessing, and by 267 K (50%; +255 K) in 8 of decomposition, or 126 K (24%; +37 K) with graphite, against 86 K. Temperatures outside 50 to 650 °C count as those ends, and without graphite 9 of the 15 precursors didn't decompose below 650 °C. Most of the processes that grew the metal burn the ligands of Ru, Rh or Ir, and none confirms the model's growth from a chloride, or of a silicide or an aluminide.", "The model also missed our pass mark on published processes for Co, Cu, Ni, Pt, W and four nitrides, with no silicide or aluminide among them. They were listed beforehand, but the model was then changed after runs on closely related cycles, and a few weren't calculated. In rev-vdW-DF2 it grew the metal in 13 of 15 that did (7 if every adsorbate crowds every other, and 4 in RPBE), though two of those were only a Cu precursor's own decomposition. The count stayed at 13 until more of nitrogen's steps were added, which made it 14, but that came after these results had been seen, so the gain is no test. It grew the metal in just 2 of 12 more that had been set aside as poorer tests. It grew a conducting nitride in 2 of 10 that did, and only from 450 °C. Of 28 that gave an oxide, another nitride or nothing, it wrongly grew the conductor in 11 (4 with that crowding), and nothing in 14. With O₂ or O₃ as the only co-reactant, all 12 processes of Co, Cu, Ni and W really gave oxides, but it gave the metal in 7. It was off by a mean 122 K (23% of the absolute temperature; +89 K with its sign) in 11 lowest reported temperatures of growth, most of all on the nitrides, against 79 K for guessing their median. In 11 temperatures of decomposition, many only bounds and none on Cu or Ni, it was off by 264 K (51%; +264 K), or 135 K (26%; +84 K) with graphite, against 66 K. Those figures count as 650 °C the 2 that didn't grow below that, and the 7 that didn't decompose (1 with graphite).", "Against the tabulated enthalpies of 26 whole reactions of 12 precursors (halides, carbonyls and RuO₄), for each molecule of precursor, the mean absolute error was 1.57 eV (47% of the mean size) in rev-vdW-DF2, 1.59 (47%) in r²SCAN+rVV10, 1.94 (57%) in optB88-vdW and 1.76 (52%) in RPBE. Every one was too far uphill in every method, so the methods' spread doesn't show this error. VASP repeated three of them in all but RPBE, and was a further 0.05 to 0.36 eV uphill (2% to 13% of the error). In rev-vdW-DF2, 93 differences between them of over 0.3 eV (5.1 on average) were 15% off, and 95% had the right sign. So rev-vdW-DF2 missed our pass mark (0.5 eV and 15%). For 3 that burn two precursors' ligands, the mean absolute error was 5.53 eV (8.9% of the mean size) in rev-vdW-DF2, 4.46 (7.1%) in r²SCAN+rVV10, 5.67 (9.1%) in optB88-vdW and 4.88 (7.8%) in RPBE. So rev-vdW-DF2 missed our pass mark (the same).", "Against 15 barriers of small molecules on Ru, Rh, Ir and NiAl, derived from measurements (three are those of functionals that match molecular beams, one of them RPBE), the mean absolute error was 0.41 eV (46% of the mean size) in rev-vdW-DF2, 0.50 (55%) in r²SCAN+rVV10, 0.35 (39%) in optB88-vdW and 0.16 (18%) in RPBE. On average rev-vdW-DF2 put the 7 from the gas 0.56 eV (77%) too low, the 5 splittings on the surface 0.29 eV (31%) too low and the 3 recombinations 0.28 eV (22%) too high. In rev-vdW-DF2, 29 differences between them of over 0.2 eV (0.87 on average) were 58% off, and 86% had the right sign. So rev-vdW-DF2 missed our pass mark (0.2 eV and 25%, with differences under 50% off and 85% right in sign). RPBE met it. Trends between faces are barely tested. No measured case had a halogen, a precursor or a large ligand, or was on Mo or a silicide.", "Against 9 binding energies of H, O and small molecules on Ru, Rh and Ir, derived from measurements, the mean absolute error was 0.33 eV (29% of the mean size) in rev-vdW-DF2, 0.49 (43%) in r²SCAN+rVV10, 0.33 (29%) in optB88-vdW and 0.29 (25%) in RPBE. In rev-vdW-DF2, all of them were too strong. RPBE's error is mostly that of NH₃ and two alkanes, which it binds too weakly or not at all. In rev-vdW-DF2, 7 differences between them of over 0.2 eV (0.61 on average) were 25% off, and 100% had the right sign. So rev-vdW-DF2 missed our pass mark (0.2 eV and 25%, with differences under 50% off and 85% right in sign). Trends between faces are barely tested. No measured case had a halogen, a precursor or a large ligand, or was on Mo or a compound."], "this_network": {"fragments": 107, "steps": {"with a saddle": 192, "with no saddle on their lowest proposed path": 1, "with an estimated top": 2}, "layers": 13}, "how_steps_are_given": "Each functional's list is the reaction energy and the barrier (electronic, in eV), and log10 of the rate constant per second at 200, 300 and 400 °C. All are for the bare face, and count from reactants that lie apart, so crowding changes them. A rate is the constant times each reactant's coverage, and a landing's is for one site at its dose's pressure. The bonds and the prefactor are rev-vdW-DF2's, and the prefactor goes with the electronic barrier at 300 °C. The lists of fastest steps rank only scissions, chosen transfers and desorption, and not additions or most other reverse steps, which may be faster.", "cycle": {"simulation": "rev-vdW-DF2's at 300 °C", "outcome": "self-limited growth", "its last cycle's balance for each Rh atom, to two figures, without traces but with side reactions, which an endless supply of gas can make huge": "Rh(CH2CHCHCH2)Cp(g) + 8.8 O2(g) → Rh(s) + 0.31 CH2CHCHCH2(g) + 0.053 CHCCCH(g) + 7.1 CO2(g) + 0.38 CO(g) + 1.5 H2(g) + 3 H2O(g)", "route": "One closed route along that cycle's net flows, for one unit of Rh. Others run beside it, so its net reaction needn't be the balance.", "net": {"reaction": "Rh(CH2CHCHCH2)Cp(g) + 47/4 O2(g) → Rh(s) + 9 CO2(g) + 11/2 H2O(g)", "electronic energy, and free energy at 200, 300 and 400 °C with each gas at 1 bar, in eV": {"rev-vdW-DF2": [-50.04, -50.6, -50.79, -50.99], "r²SCAN+rVV10": [-49.57, -50.13, -50.32, -50.52], "optB88-vdW": [-50.1, -50.65, -50.85, -51.04], "RPBE": [-49.09, -49.64, -49.83, -50.03]}, "agreement": "The functionals agree on the sign at 300 °C, where they differ by up to 1.02 eV, or 2% of its mean size.", "by_other_methods": {"about": "Enthalpy at 298 K, partly from measurement. The gases and the solid's free atoms are in each method, in Gaussians, with rev-vdW-DF2's vibrations. The atoms condense by their elements' measured enthalpies of sublimation (CRC Handbook, 2000), and a compound forms from its elements in rev-vdW-DF2. It has no spin–orbit coupling, whose lowering of a heavy atom would put deposition further downhill. No rate or simulation uses it. Against the tabulated enthalpies of 12 reductions of gaseous halides and oxides by H₂, the mean absolute error was 0.46 eV (20% of the mean size) in ωB97M-V, 0.55 (23%) in ωB97M(2) and 0.35 (15%) in CCSD(T). So ωB97M-V missed our pass mark (0.5 eV and 15%). On the 26 reactions by which the slabs' methods were checked, the mean absolute error was 0.72 eV (21% of the mean size) in ωB97M-V, 0.85 (25%) in ωB97M(2) and 0.32 (9.4%) in CCSD(T). On the 3 that burn ligands, the mean absolute error was 1.68 eV (2.7% of the mean size) in ωB97M-V, 1.68 (2.7%) in ωB97M(2) and 0.32 (2.1%) in CCSD(T) (on the 1 that gave a value). No scored case had Rh or Ir.", "enthalpy_at_25_°C_eV": {"CCSD(T)": -52.83, "ωB97M-V": -52.35, "ωB97M(2)": -51.94}}}, "doses": [{"dose": "Rh(CH2CHCHCH2)Cp", "sum": "Rh(CH2CHCHCH2)Cp(g) + 15/2 O* → Rh(s) + CO2(g) + 11/2 H2O(g) + 8 C*", "steps": [{"step": "Rh(CH2CHCHCH2)Cp(g) → Rh(CH2CHCHCH2)(Cp)*", "rev-vdW-DF2": [-3.98, 0.0, 3.7, 3.7, 3.7], "r²SCAN+rVV10": [-4.63, 0.0, 3.7, 3.7, 3.7], "optB88-vdW": [-3.82, 0.0, 3.7, 3.7, 3.7], "RPBE": [-1.25, 0.0, 3.7, 3.7, 3.7]}, {"step": "Rh(CH2CHCHCH2)(Cp)* → Rh(cyclo[CCHCHCHCH])(CH2CHCHCH2)* + H*", "rev-vdW-DF2": [-0.65, 0.47, 8.6, 9.3, 9.9], "r²SCAN+rVV10": [-0.67, 0.42, 9.1, 9.8, 10.2], "optB88-vdW": [-0.7, 0.51, 8.1, 8.9, 9.5], "RPBE": [-0.8, 0.52, 8.1, 8.9, 9.5], "bonds_at_the_saddle": "C–H 1.54 Å", "log10_prefactor": 13.5}, {"step": "Rh(cyclo[CCHCHCHCH])(CH2CHCHCH2)* → Rh(CH2CHCHCH2)* + cyclo[CCHCHCHCH]*", "rev-vdW-DF2": [0.72, 0.82, 3.9, 5.4, 6.5], "r²SCAN+rVV10": [0.73, 0.81, 4.0, 5.5, 6.5], "optB88-vdW": [0.68, 0.83, 3.8, 5.3, 6.4], "RPBE": [0.62, 0.79, 4.2, 5.7, 6.7], "bonds_at_the_saddle": "Rh–C 2.96 Å", "log10_prefactor": 12.6}, {"step": "Rh(CH2CHCHCH2)* → Rh* + CH2CHCHCH2*", "rev-vdW-DF2": [-0.13, 0.29, 9.5, 10.1, 10.4], "r²SCAN+rVV10": [-0.14, 0.25, 9.9, 10.4, 10.7], "optB88-vdW": [-0.15, 0.29, 9.6, 10.1, 10.5], "RPBE": [-0.02, 0.46, 7.7, 8.6, 9.2], "bonds_at_the_saddle": "Rh–C 3.21 Å", "log10_prefactor": 12.6}, {"step": "cyclo[CCHCHCHCH]* → cyclo[CCCHCHCH]* + H*", "rev-vdW-DF2": [0.1, 0.6, 7.9, 8.9, 9.5], "r²SCAN+rVV10": [0.03, 0.58, 8.0, 9.0, 9.6], "optB88-vdW": [0.14, 0.66, 7.3, 8.3, 9.1], "RPBE": [0.1, 0.61, 7.8, 8.7, 9.4], "bonds_at_the_saddle": "C–H 1.64 Å", "log10_prefactor": 14.1}, {"step": "cyclo[CCCHCHCH]* → CCHCHCHC*", "rev-vdW-DF2": [-0.73, 0.91, 4.8, 6.5, 7.7], "r²SCAN+rVV10": [-0.91, 0.99, 4.0, 5.8, 7.1], "optB88-vdW": [-0.63, 0.83, 5.7, 7.2, 8.3], "RPBE": [-0.59, 0.69, 7.2, 8.4, 9.3], "bonds_at_the_saddle": "C–C 2.07 Å", "log10_prefactor": 14.5}, {"step": "CH2CHCHCH2* → CH2CHCHCH* + H*", "rev-vdW-DF2": [0.01, 0.51, 8.5, 9.3, 9.8], "r²SCAN+rVV10": [-0.07, 0.48, 8.9, 9.5, 10.0], "optB88-vdW": [0.09, 0.6, 7.5, 8.4, 9.1], "RPBE": [0.16, 0.65, 7.1, 8.0, 8.7], "bonds_at_the_saddle": "C–H 1.62 Å", "log10_prefactor": 13.7}, {"step": "CH2CHCHCH* → CH2CHCCH* + H*", "rev-vdW-DF2": [-0.34, 0.28, 11.5, 11.7, 12.0], "r²SCAN+rVV10": [-0.44, 0.25, 11.8, 12.0, 12.2], "optB88-vdW": [-0.25, 0.38, 10.4, 10.9, 11.2], "RPBE": [-0.21, 0.38, 10.4, 10.8, 11.2], "bonds_at_the_saddle": "C–H 1.54 Å", "log10_prefactor": 14.2}, {"step": "CH2CHCCH* → CHCHCCH* + H*", "rev-vdW-DF2": [-0.12, 0.36, 10.2, 10.7, 11.1], "r²SCAN+rVV10": [-0.18, 0.34, 10.4, 10.9, 11.2], "optB88-vdW": [-0.07, 0.43, 9.5, 10.2, 10.6], "RPBE": [-0.03, 0.44, 9.4, 10.1, 10.5], "bonds_at_the_saddle": "C–H 1.62 Å", "log10_prefactor": 13.9}, {"step": "CHCHCCH* → CHCCHC* + H*", "rev-vdW-DF2": [0.1, 0.7, 6.9, 8.0, 8.8], "r²SCAN+rVV10": [0.03, 0.67, 7.2, 8.3, 9.1], "optB88-vdW": [0.21, 0.79, 6.0, 7.3, 8.2], "RPBE": [0.15, 0.74, 6.5, 7.7, 8.5], "bonds_at_the_saddle": "C–H 1.58 Å", "log10_prefactor": 14.2}, {"step": "Rh* → Rh(s)", "reaction_energy_eV": {"rev-vdW-DF2": -0.83, "r²SCAN+rVV10": -0.84, "optB88-vdW": -0.76, "RPBE": -0.67}}, {"step": "CCHCHCHC* + O* → CCHCHCHCO*", "rev-vdW-DF2": [0.11, 1.05, 0.9, 2.9, 4.2], "r²SCAN+rVV10": [0.23, 1.32, -2.0, 0.5, 2.2], "optB88-vdW": [0.08, 0.93, 2.2, 3.9, 5.2], "RPBE": [-0.01, 0.81, 3.5, 5.0, 6.1], "bonds_at_the_saddle": "C–O 2.04 Å", "log10_prefactor": 12.1}, {"step": "CCHCHCHCO* → CHCHCHC* + CO*", "rev-vdW-DF2": [-0.7, 0.38, 9.7, 10.4, 10.9], "r²SCAN+rVV10": [-0.71, 0.44, 9.1, 9.9, 10.5], "optB88-vdW": [-0.71, 0.38, 9.7, 10.4, 10.9], "RPBE": [-0.93, 0.15, 12.3, 12.5, 12.7], "bonds_at_the_saddle": "C–C 1.77 Å", "log10_prefactor": 13.8}, {"step": "CHCHCHC* → CCHCHC* + H*", "rev-vdW-DF2": [-0.41, 0.32, 11.2, 11.6, 12.0], "r²SCAN+rVV10": [-0.52, 0.28, 11.6, 12.0, 12.2], "optB88-vdW": [-0.32, 0.41, 10.3, 10.8, 11.3], "RPBE": [-0.34, 0.38, 10.6, 11.1, 11.5], "bonds_at_the_saddle": "C–H 1.48 Å", "log10_prefactor": 14.4}, {"step": "CCHCHC* → CHCHC* + C*", "rev-vdW-DF2": [0.09, 1.32, -0.6, 1.8, 3.5], "r²SCAN+rVV10": [-0.02, 1.3, -0.4, 1.9, 3.6], "optB88-vdW": [0.11, 1.35, -0.9, 1.6, 3.3], "RPBE": [0.13, 1.38, -1.2, 1.3, 3.0], "bonds_at_the_saddle": "C–C 1.78 Å", "log10_prefactor": 13.4}, {"step": "CHCHC* → C2H2* + C*", "rev-vdW-DF2": [-1.18, 0.28, 10.6, 11.0, 11.3], "r²SCAN+rVV10": [-1.29, 0.26, 10.9, 11.2, 11.5], "optB88-vdW": [-1.09, 0.41, 9.1, 9.8, 10.3], "RPBE": [-1.07, 0.4, 9.3, 10.0, 10.4], "bonds_at_the_saddle": "C–C 1.74 Å", "log10_prefactor": 13.5}, {"step": "C2H2* → CHC* + H*", "rev-vdW-DF2": [0.09, 0.79, 6.3, 7.5, 8.4], "r²SCAN+rVV10": [-0.01, 0.75, 6.7, 7.9, 8.7], "optB88-vdW": [0.17, 0.86, 5.4, 6.9, 7.9], "RPBE": [0.16, 0.84, 5.7, 7.1, 8.1], "bonds_at_the_saddle": "C–H 1.54 Å", "log10_prefactor": 14.5}, {"step": "CHCCHC* → CHCCH* + C*", "times": "3", "rev-vdW-DF2": [-0.34, 0.83, 4.8, 6.3, 7.3], "r²SCAN+rVV10": [-0.46, 0.79, 5.1, 6.6, 7.6], "optB88-vdW": [-0.3, 0.9, 4.0, 5.6, 6.8], "RPBE": [-0.29, 0.9, 4.0, 5.6, 6.8], "bonds_at_the_saddle": "C–C 1.89 Å", "log10_prefactor": 13.5}, {"step": "CHCCH* → CHC* + CH*", "times": "3", "rev-vdW-DF2": [-0.73, 0.86, 4.3, 5.8, 6.9], "r²SCAN+rVV10": [-0.85, 0.86, 4.3, 5.8, 6.9], "optB88-vdW": [-0.63, 0.95, 3.4, 5.1, 6.3], "RPBE": [-0.68, 0.93, 3.6, 5.2, 6.4], "bonds_at_the_saddle": "C–C 1.79 Å", "log10_prefactor": 13.4}, {"step": "2 CHC* → CHCCHC*", "times": "2", "rev-vdW-DF2": [0.22, 1.16, 0.3, 2.4, 4.0], "r²SCAN+rVV10": [0.35, 1.26, -0.8, 1.6, 3.2], "optB88-vdW": [0.22, 1.21, -0.2, 2.0, 3.6], "RPBE": [0.23, 1.19, 0.0, 2.2, 3.8], "bonds_at_the_saddle": "C–C 1.91 Å", "log10_prefactor": 12.6}, {"step": "CH* → C* + H*", "times": "3", "rev-vdW-DF2": [-0.2, 0.64, 7.6, 8.6, 9.3], "r²SCAN+rVV10": [-0.31, 0.61, 8.0, 9.0, 9.6], "optB88-vdW": [-0.14, 0.74, 6.7, 7.8, 8.7], "RPBE": [-0.11, 0.73, 6.7, 7.9, 8.7], "bonds_at_the_saddle": "C–H 1.39 Å", "log10_prefactor": 14.3}, {"step": "CO* + O* → CO2*", "rev-vdW-DF2": [0.68, 0.94, 2.1, 3.9, 5.1], "r²SCAN+rVV10": [0.67, 1.07, 0.8, 2.8, 4.1], "optB88-vdW": [0.71, 0.95, 2.0, 3.8, 5.0], "RPBE": [0.76, 0.96, 2.0, 3.7, 5.0], "bonds_at_the_saddle": "O–C 1.75 Å", "log10_prefactor": 12.1}, {"step": "CO2* → CO2(g)", "rev-vdW-DF2": [0.43, 0.43, 11.8, 12.6, 13.1], "r²SCAN+rVV10": [0.75, 0.75, 8.4, 9.8, 10.7], "optB88-vdW": [0.4, 0.4, 12.2, 12.9, 13.1], "RPBE": [-0.47, 0.0, 13.0, 13.1, 13.1], "log10_prefactor": 16.4}, {"step": "H* + O* → OH*", "times": "11", "rev-vdW-DF2": [-0.03, 0.83, 4.2, 5.7, 6.7], "r²SCAN+rVV10": [0.03, 0.97, 2.7, 4.4, 5.6], "optB88-vdW": [-0.06, 0.85, 3.9, 5.5, 6.5], "RPBE": [-0.17, 0.78, 4.7, 6.1, 7.1], "bonds_at_the_saddle": "O–H 1.44 Å", "log10_prefactor": 13.0}, {"step": "2 OH* → H2O* + O*", "times": "11/2", "rev-vdW-DF2": [0.34, 0.34, 9.6, 10.1, 10.4], "r²SCAN+rVV10": [0.41, 0.41, 8.8, 9.4, 9.9], "optB88-vdW": [0.37, 0.37, 9.5, 10.0, 10.3], "RPBE": [0.29, 0.29, 9.6, 10.1, 10.4], "bonds_at_the_saddle": "O–H 1.03 Å, H–O 1.56 Å", "log10_prefactor": 13.1}, {"step": "H2O* → H2O(g)", "times": "11/2", "rev-vdW-DF2": [0.52, 0.52, 9.7, 10.5, 11.0], "r²SCAN+rVV10": [0.65, 0.65, 8.3, 9.3, 10.0], "optB88-vdW": [0.53, 0.53, 9.6, 10.4, 10.9], "RPBE": [0.12, 0.12, 13.0, 13.1, 13.1], "log10_prefactor": 15.0}]}, {"dose": "O2", "sum": "47/4 O2(g) + 8 C* → 8 CO2(g) + 15/2 O*", "steps": [{"step": "O2(g) → O2*", "times": "47/4", "rev-vdW-DF2": [-1.94, 0.0, 5.2, 5.1, 5.1], "r²SCAN+rVV10": [-1.91, 0.0, 5.2, 5.1, 5.1], "optB88-vdW": [-1.97, 0.0, 5.2, 5.1, 5.1], "RPBE": [-1.27, 0.0, 5.2, 5.1, 5.1]}, {"step": "O2* → 2 O*, with no saddle by assumption", "times": "47/4", "note": "Many starts of O2* fell apart as they relaxed on the learned potential PET-MAD, so the simulation lets it split and rejoin with no saddle, beside any path that has one. DFT didn't test that.", "reaction_energy_eV": {"rev-vdW-DF2": -2.43, "r²SCAN+rVV10": -2.73, "optB88-vdW": -2.43, "RPBE": -2.09}}, {"step": "C* + O* → CO*", "times": "8", "rev-vdW-DF2": [-0.24, 1.76, -6.1, -2.8, -0.5], "r²SCAN+rVV10": [-0.05, 1.95, -8.1, -4.5, -2.0], "optB88-vdW": [-0.37, 1.76, -6.1, -2.8, -0.5], "RPBE": [-0.64, 1.67, -5.1, -2.0, 0.2], "bonds_at_the_saddle": "C–O 1.87 Å", "log10_prefactor": 12.6}, {"step": "CO* + O* → CO2*", "times": "8", "values": "as above"}, {"step": "CO2* → CO2(g)", "times": "8", "values": "as above"}]}]}, "competing_reactions": {"fastest_steps_of_each_reactant_and_ligand": {"Rh(CH2CHCHCH2)(Cp)*": [{"step": "Rh(CH2CHCHCH2)(Cp)* → Rh(cyclo[CCHCHCHCH])(CH2CHCHCH2)* + H*", "values": "as above"}, {"step": "Rh(CH2CHCHCH2)(Cp)* → Rh(CH2CHCHCH)(Cp)* + H*", "rev-vdW-DF2": [-0.36, 0.69, 6.1, 7.3, 8.2], "r²SCAN+rVV10": [-0.4, 0.7, 6.1, 7.3, 8.2], "optB88-vdW": [-0.32, 0.72, 5.8, 7.1, 8.0], "RPBE": [-0.17, 0.61, 7.0, 8.0, 8.8], "bonds_at_the_saddle": "C–H 1.57 Å", "log10_prefactor": 13.4}, {"step": "Rh(CH2CHCHCH2)(Cp)* → Rh(Cp)* + CH2CHCHCH2*", "rev-vdW-DF2": [-0.45, 0.67, 5.8, 7.0, 7.9], "r²SCAN+rVV10": [-0.36, 0.67, 5.7, 7.0, 7.9], "optB88-vdW": [-0.63, 0.65, 6.0, 7.2, 8.1], "RPBE": [-1.22, 0.6, 6.6, 7.7, 8.5], "bonds_at_the_saddle": "Rh–C 3.08 Å", "log10_prefactor": 12.9}, {"step": "Rh(CH2CHCHCH2)(Cp)* → Rh(CH2CHCHCH2)Cp(g)", "rev-vdW-DF2": [3.98, 3.98, -25.3, -17.7, -12.4], "r²SCAN+rVV10": [4.63, 4.63, -32.2, -23.4, -17.3], "optB88-vdW": [3.82, 3.82, -23.6, -16.3, -11.2], "RPBE": [1.25, 1.25, 3.8, 6.3, 8.0], "log10_prefactor": 17.3}], "O2*": [{"step": "O2* → 2 O*", "rev-vdW-DF2": [-2.43, 0.05, 12.0, 12.1, 12.1], "r²SCAN+rVV10": [-2.73, 0.03, 12.1, 12.2, 12.2], "optB88-vdW": [-2.43, 0.04, 12.0, 12.1, 12.1], "RPBE": [-2.09, 0.08, 11.7, 11.8, 11.9], "bonds_at_the_saddle": "O–O 1.38 Å", "log10_prefactor": 12.5}, {"step": "O2* → O2(g)", "rev-vdW-DF2": [1.94, 1.94, -3.6, -0.2, 2.2], "r²SCAN+rVV10": [1.91, 1.91, -3.3, 0.1, 2.5], "optB88-vdW": [1.97, 1.97, -4.0, -0.4, 2.0], "RPBE": [1.27, 1.27, 3.4, 5.7, 7.2], "log10_prefactor": 16.9}], "CH2CHCHCH2*": [{"step": "CH2CHCHCH2* → CH2CHCHCH* + H*", "values": "as above"}, {"step": "CH2CHCHCH2* + O* → CH2CHCHCH* + OH*", "rev-vdW-DF2": [-0.02, 1.11, 2.0, 3.7, 4.9], "r²SCAN+rVV10": [-0.04, 1.17, 1.3, 3.2, 4.5], "optB88-vdW": [0.03, 1.22, 0.8, 2.7, 4.1], "RPBE": [-0.02, 1.23, 0.7, 2.7, 4.1], "bonds_at_the_saddle": "C–H 1.44 Å, H–O 1.17 Å", "log10_prefactor": 13.5}, {"step": "CH2CHCHCH2* → CH2CHCHCH2(g)", "rev-vdW-DF2": [2.72, 2.72, -10.7, -5.7, -2.3], "r²SCAN+rVV10": [3.12, 3.12, -15.0, -9.3, -5.3], "optB88-vdW": [2.64, 2.64, -9.8, -5.0, -1.7], "RPBE": [1.38, 1.38, 3.5, 6.0, 7.7], "log10_prefactor": 18.2}], "(Cp)*": [{"step": "(Cp)* → CHCHCHCHCH*", "rev-vdW-DF2": [0.54, 1.02, 2.1, 3.9, 5.2], "r²SCAN+rVV10": [0.43, 1.01, 2.1, 3.9, 5.2], "optB88-vdW": [0.61, 1.06, 1.7, 3.6, 4.9], "RPBE": [0.67, 1.07, 1.6, 3.5, 4.8], "bonds_at_the_saddle": "C–C 2.03 Å", "log10_prefactor": 12.8}, {"step": "(Cp)* → cyclo[CCHCHCHCH]* + H*", "rev-vdW-DF2": [0.83, 1.32, 0.3, 2.5, 4.1], "r²SCAN+rVV10": [0.79, 1.3, 0.5, 2.7, 4.2], "optB88-vdW": [0.85, 1.41, -0.7, 1.7, 3.4], "RPBE": [0.87, 1.39, -0.4, 1.9, 3.6], "bonds_at_the_saddle": "C–H 1.68 Å", "log10_prefactor": 14.1}, {"step": "(Cp)* + O* → cyclo[CCHCHCHCH]* + OH*", "rev-vdW-DF2": [0.8, 1.25, -0.3, 1.9, 3.4], "r²SCAN+rVV10": [0.82, 1.32, -1.0, 1.3, 2.9], "optB88-vdW": [0.79, 1.29, -0.7, 1.5, 3.1], "RPBE": [0.7, 1.26, -0.3, 1.8, 3.4], "bonds_at_the_saddle": "C–H 1.62 Å, H–O 1.08 Å", "log10_prefactor": 12.9}]}, "the_precursor_alone": {"about": "One dose and purge of the precursor on the clean face at 400 °C, in rev-vdW-DF2's simulation.", "gases_given_off_less_taken_up_per_nm2": {"H2(g)": 6.8, "Rh(CH2CHCHCH2)Cp(g)": -1.7, "CH2CHCHCH2(g)": 0.18, "C2H2(g)": 0.085}, "left_on_each_nm2": {"C*": 8.2, "CCHCHCHC*": 1.2}, "one_of_its_routes": "Rh(CH2CHCHCH2)Cp(g) → Rh(s) + CCHCHCHC* + 4 H2(g) + 4 C*", "steps": [{"step": "Rh(CH2CHCHCH2)Cp(g) → Rh(CH2CHCHCH2)(Cp)*", "values": "as above"}, {"step": "Rh(CH2CHCHCH2)(Cp)* → Rh(cyclo[CCHCHCHCH])(CH2CHCHCH2)* + H*", "values": "as above"}, {"step": "Rh(cyclo[CCHCHCHCH])(CH2CHCHCH2)* → Rh(CH2CHCHCH2)* + cyclo[CCHCHCHCH]*", "values": "as above"}, {"step": "Rh(CH2CHCHCH2)* → Rh(CH2CHCHCH)* + H*", "rev-vdW-DF2": [-0.05, 0.46, 9.4, 10.1, 10.5], "r²SCAN+rVV10": [-0.14, 0.42, 9.9, 10.4, 10.8], "optB88-vdW": [0.05, 0.55, 8.5, 9.3, 9.8], "RPBE": [0.14, 0.6, 8.0, 8.8, 9.5], "bonds_at_the_saddle": "C–H 1.63 Å", "log10_prefactor": 14.1}, {"step": "cyclo[CCHCHCHCH]* → cyclo[CCCHCHCH]* + H*", "values": "as above"}, {"step": "Rh(CH2CHCHCH)* → Rh* + CH2CHCHCH*", "rev-vdW-DF2": [-0.07, 0.3, 9.1, 9.7, 10.1], "r²SCAN+rVV10": [-0.06, 0.28, 9.3, 9.9, 10.2], "optB88-vdW": [-0.11, 0.3, 9.2, 9.7, 10.1], "RPBE": [-0.01, 0.44, 7.7, 8.5, 9.1], "bonds_at_the_saddle": "Rh–C 3.21 Å", "log10_prefactor": 12.4}, {"step": "cyclo[CCCHCHCH]* → CCHCHCHC*", "values": "as above"}, {"step": "CH2CHCHCH* → CH2CHCCH* + H*", "values": "as above"}, {"step": "CH2CHCCH* → CHCHCCH* + H*", "values": "as above"}, {"step": "CHCHCCH* → CHCCHC* + H*", "values": "as above"}, {"step": "CHCCHC* → CHCCH* + C*", "values": "as above"}, {"step": "CHCCH* → CHC* + CH*", "values": "as above"}, {"step": "CHC* → CH* + C*", "rev-vdW-DF2": [-0.84, 1.13, 1.2, 3.2, 4.6], "r²SCAN+rVV10": [-0.97, 1.11, 1.4, 3.4, 4.8], "optB88-vdW": [-0.72, 1.21, 0.3, 2.5, 4.0], "RPBE": [-0.74, 1.21, 0.4, 2.5, 4.1], "bonds_at_the_saddle": "C–C 1.92 Å", "log10_prefactor": 13.1}, {"step": "CH* → C* + H*", "times": "2", "values": "as above"}, {"step": "2 H* → H2*, with no saddle by assumption", "times": "4", "note": "Many starts of H2* fell apart as they relaxed on the learned potential PET-MAD, so the simulation lets it split and rejoin with no saddle, beside any path that has one. DFT didn't test that.", "reaction_energy_eV": {"rev-vdW-DF2": 0.99, "r²SCAN+rVV10": 1.2, "optB88-vdW": 0.89, "RPBE": 0.8}}, {"step": "H2* → H2(g)", "times": "4", "rev-vdW-DF2": [0.05, 0.05, 11.3, 11.2, 11.2], "r²SCAN+rVV10": [0.08, 0.08, 11.0, 11.0, 11.0], "optB88-vdW": [0.07, 0.07, 11.1, 11.1, 11.1], "RPBE": [-0.05, 0.0, 12.4, 12.1, 11.9], "log10_prefactor": 11.7}, {"step": "Rh* → Rh(s)", "values": "as above"}]}, "by_thermodynamics": {"about": "Each reactant's most favourable overall reaction by itself or with the film, whatever its rate, among the calculated solids and this network's gases, by rev-vdW-DF2's free energy at 300 °C.", "Rh(CH2CHCHCH2)Cp": {"reaction": "Rh(CH2CHCHCH2)Cp(g) → Rh(s) + 25/4 C(s) + 11/4 CH4(g)", "electronic energy, and free energy at 200, 300 and 400 °C with each gas at 1 bar, in eV": {"rev-vdW-DF2": [-4.74, -5.7, -5.88, -6.05], "r²SCAN+rVV10": [-4.87, -5.83, -6.01, -6.18], "optB88-vdW": [-4.88, -5.84, -6.02, -6.19], "RPBE": [-3.77, -4.73, -4.91, -5.08]}, "agreement": "The functionals agree on the sign at 300 °C, where they differ by up to 1.11 eV, or 19% of its mean size."}, "O2": {"reaction": "Rh(s) + O2(g) → RhO2(s)", "electronic energy, and free energy at 200, 300 and 400 °C with each gas at 1 bar, in eV": {"rev-vdW-DF2": [-2.83, -1.84, -1.65, -1.45], "r²SCAN+rVV10": [-3.03, -2.04, -1.85, -1.66], "optB88-vdW": [-3.05, -2.07, -1.87, -1.68], "RPBE": [-1.83, -0.85, -0.65, -0.46]}, "agreement": "The functionals agree on the sign at 300 °C, where they differ by up to 1.22 eV, or 81% of its mean size."}}, "decomposition_in_the_gas": {"method": "Single points in Gaussian bases in our DFT code, on PBE0-D3(BJ) structures, for the single steps that a search with the learned potential OrbMol-v2 found likeliest. Saddles have transition-state theory's rates, and bonds that break without one a ceiling, from rejoining at every collision. The rates are for 10 Pa of the vapour in 100 Pa of N2, and are forward ones alone, so less is lost where the products rejoin. Surfaces, chains and routes of several steps aren't counted, and can be far faster. Against 5 measured rates of silanes' and aluminium alkyls' eliminations at high pressure, the rates were off by a mean factor of 18.1 in ωB97M-V, 19.8 in PBE0-D3(BJ) and 86.0 in r²SCAN-D4. As free-energy barriers, in ωB97M-V, 8 differences between them of over 0.2 eV (0.68 on average) were 29% off, and 100% had the right sign. So ωB97M-V missed our pass mark (tenfold, with differences under 50% off and 85% right in sign). No transition metal's rate was checked, nor the slowing at low pressure. These rates aren't in the simulation.", "Rh(CH2CHCHCH2)Cp": {"fastest_at_400_°C": "Rh(CH2CHCHCH2)Cp → RhCp + CH2CHCHCH2", "doubts": ["Some of these results are doubtful; see the notes after them."], "log10 of a ceiling on the calculated channels' forward rate per second at 200, 300 and 400 °C": {"ωB97M-V": [-13.3, -7.4, -3.3], "PBE0-D3(BJ)": [-15.5, -9.2, -4.9], "r²SCAN-D4": [-17.8, -11.2, -6.5], "ωB97M(2)": [-20.0, -13.0, -8.1], "CCSD(T)": [-18.4, -11.7, -6.9]}, "notes_on_the_results": {"doubts": ["The fastest channel, Rh(CH2CHCHCH2)Cp → RhCp + CH2CHCHCH2, needs a change of spin, so its real rate may be lower by many powers of ten.", "ωB97M-V's energy of Rh(CH2CHCHCH2)Cp → RhCp + CH2CHCHCH2 is 47 kJ/mol below CCSD(T)'s 361 (both electronic), so the main value is unsure."]}}, "O2": {"fastest_at_400_°C": "O2 → 2 O", "log10 of a ceiling on the calculated channels' forward rate per second at 200, 300 and 400 °C": {"ωB97M-V": [-48.3, -38.7, -32.0], "PBE0-D3(BJ)": [-49.1, -39.4, -32.5], "r²SCAN-D4": [-51.4, -41.2, -34.1], "ωB97M(2)": [-47.9, -38.4, -31.7], "CCSD(T)": [-45.8, -36.6, -30.2]}}}}, "simulated_growth": {"about": "Simulated every 25 °C. Growth is the metal's atoms a nm² in the last cycle, and counts from 0.15. It's unlimited, as in chemical vapour deposition, if it's over 30 or if a dose of the precursor by itself still deposits over a quarter as much after 200 to 1,900 s of it, on the shared steps, which lack any traps or routes that this cycle's add. That deposit may then still be changing, by tenfold or more. What one reactant deposits otherwise is named at about that share, and etching is a net loss of the metal. Such rates assume an endless supply of gas. Self-limited growth needn't be saturated, since the cycle may clear the residues that stop a reactant by itself. A window is where growth is self-limited, the metal's share of the deposit is within 9 at.% of the film's, the precursor doesn't go on depositing with its residues, and no foreign solid is named. One is named only if it's favoured at the end of every dose (in unlimited growth, of the precursor's), among the elements and the incomplete set of compounds, nearly all binary, that were calculated. The face also has to hold over one atom a nm² of each of its foreign elements, even if only in whole ligands, so a solid may be favoured within a window too. Of several, the one that gains most for each of its atoms is named, though another may be more stable. Where the cycles swing, and no solid passes that test in all of them, one that passes it in over half of them is named. All four functionals put every checked deposition from a halide, a carbonyl or RuO4 too far uphill, by about half of its enthalpy's mean size, so a lack of growth, or etching, may be false even where they agree.", "doubt": "As the precursor lands, a ligand already lets go of much of its hold on the metal, so its binding includes that, and its first barriers aren't those of the whole molecule. Whether a search finds such a form is partly chance, and can make similar precursors' binding differ by over 2 eV. The precursor's carbon has no sink in the model's main runs, so any that stays shuts the face, and limits the growth by assumption. A lack of deposition by the precursor alone, or a window's upper end, is therefore no sign that it's stable. In the other limit, if its carbon can also become graphite with no barrier, which may be too easy, the precursor alone first goes on depositing at 275 °C in rev-vdW-DF2. Only bare C atoms and chains become graphite, so any other fragments can jam the face, and delay that by over 100 K. RhO2 leaves as fast as its vapour pressure in the model allows at 350 to 425 °C in RPBE. That rate is an upper bound, and the pressure can be several powers of ten off, so any etching, onset or end of growth there is unsure. At 175 °C in rev-vdW-DF2 the cycles don't settle, but swing, and their mean is given. Such swings need the model's uniform layer, and may not be real. Up to 400 °C the film is etched as RhO2 in only some functionals (400 °C in RPBE), so that may be their error. At 400 °C that gas's vapour pressure is about 1e-16 Pa in rev-vdW-DF2, 1e-21 Pa in r²SCAN+rVV10, 1e-17 Pa in optB88-vdW and 1e-4 Pa in RPBE. Near or below the simulated amounts of O*, DFT's layers rebuild the face or react, so their saturation is unsure, and a real face may go on reacting.", "rev-vdW-DF2": {"outcomes": {"50 to 150 °C": "no growth of Rh, with solid RhO2 favoured", "175 to 650 °C": "self-limited growth"}, "°C": [100, 150, 200, 250, 300, 350, 400], "Rh in a cycle": [0, 0.013, 2.7, 2.4, 2.0, 1.8, 1.7], "Rh from the precursor alone, with no sink for its carbon": [0, 0, 0, 0, 0, 0, 0], "Rh from the precursor alone, if its residues can form solids, and its carbon graphite, with no barrier": [0, 0.022, 0.022, 0, 4.9, 4.5, 9.4], "still_changing_in_the_last_cycle": "100 °C", "where_the_layer_swings_from_cycle_to_cycle_so_that_the_last_ones'_mean_is_given": "175 °C", "C left in broken ligands by its first dose": [13, 17, 17, 16, 14, 14, 14], "at_150_°C_where_the_cycles_give_no_growth": {"left_on_each_nm2": {"O*": 10, "CCHCHC*": 3.4}, "most_limiting_step": "CCHCHC* → CHCHC* + C*, in the dose and purge of O2. Its barrier on the bare face is 1.32 eV. Made ten times faster both ways, it raises the growth a few cycles later from 0.013 to 0.61, the most of 51 tried that pile up no residue. Over the last 20 of 200 more cycles the mean growth is 0.92 with that haste, and 0.013 without."}}, "r²SCAN+rVV10": {"outcomes": {"50 to 150 °C": "no growth of Rh, with solid RhO2 favoured", "175 to 650 °C": "self-limited growth"}, "°C": [100, 150, 200, 250, 300, 350, 400], "Rh in a cycle": [0, 0, 3.2, 2.8, 2.2, 2.0, 1.8], "Rh from the precursor alone, with no sink for its carbon": [0, 0, 0, 0, 0, 0, 0], "Rh from the precursor alone, if its residues can form solids, and its carbon graphite, with no barrier": [0, 0, 0, 0, 0, 3.8, 5.1], "C left in broken ligands by its first dose": [14, 17, 16, 16, 15, 14, 14], "at_150_°C_where_the_cycles_give_no_growth": {"left_on_each_nm2": {"O*": 11, "CCHCHC*": 3.2, "CHCHCCHC*": 0.21}, "most_limiting_step": "CCHCHC* → CHCHC* + C*, in the dose and purge of O2. Its barrier on the bare face is 1.30 eV. Made ten times faster both ways, it raises the growth a few cycles later from 0.0043 to 2.2, the most of 34 tried that pile up no residue. Over the last 20 of 200 more cycles the mean growth is 2.2 with that haste, and 0.0041 without."}}, "optB88-vdW": {"outcomes": {"50 to 150 °C": "no growth of Rh, with solid RhO2 favoured", "175 °C": "self-limited growth, with solid RhO2 favoured", "200 to 650 °C": "self-limited growth"}, "°C": [100, 150, 200, 250, 300, 350, 400], "Rh in a cycle": [0.01, 0.01, 2.8, 2.8, 2.3, 2.1, 2.0], "Rh from the precursor alone, with no sink for its carbon": [0, 0, 0, 0, 0, 0, 0], "Rh from the precursor alone, if its residues can form solids, and its carbon graphite, with no barrier": [0, 0, 0.72, 3.0, 4.2, 4.9, 14], "C left in broken ligands by its first dose": [7.3, 17, 17, 16, 16, 15, 14], "at_150_°C_where_the_cycles_give_no_growth": {"left_on_each_nm2": {"O*": 10, "CCHCHC*": 3.1, "CHCCCH*": 0.3}, "most_limiting_step": "CCHCHC* → CHCHC* + C*, in the dose and purge of O2. Its barrier on the bare face is 1.35 eV. Made ten times faster both ways, it raises the growth a few cycles later from 0.01 to 0.059, the most of 35 tried that pile up no residue. Over the last 20 of 200 more cycles the mean growth is 0.043 with that haste, and 0.01 without."}}, "RPBE": {"outcomes": {"50 to 100 °C": "no growth of Rh, with solid RhO2 favoured", "125 to 150 °C": "no growth of Rh", "175 to 375 °C": "self-limited growth", "400 to 650 °C": "etching"}, "°C": [100, 150, 200, 250, 300, 350, 400], "Rh in a cycle": [0, 0.075, 1.2, 1.2, 0.95, 0.93, -1.1], "Rh from the precursor alone, with no sink for its carbon": [0.013, 0, 0, 0, 0, 0, 0], "Rh from the precursor alone, if its residues can form solids, and its carbon graphite, with no barrier": [0.007, 0.0064, 0.4, 1.1, 0.86, 0.62, 0.47], "C left in broken ligands by its first dose": [9.1, 12, 11, 9.7, 7.9, 6.9, 6.8], "at_150_°C_where_the_cycles_give_no_growth": {"left_on_each_nm2": {"O*": 8.8, "CCHCHC*": 2.5}, "most_limiting_step": "CCHCHC* → CHCHC* + C*, in the dose and purge of O2. Its barrier on the bare face is 1.38 eV. Made ten times faster both ways, it raises the growth a few cycles later from 0.075 to 0.55, the most of 47 tried that pile up no residue. Over the last 20 of 200 more cycles the mean growth is 0.55 with that haste, and 0.075 without."}}, "rev-vdW-DF2, if every adsorbate crowds every other": {"50 to 150 °C": "no growth of Rh, with solid C favoured", "175 to 250 °C": "self-limited growth, with solid C favoured", "275 °C": "self-limited growth", "300 °C": "no growth of Rh, with solid RhO2 favoured", "325 to 650 °C": "self-limited growth"}}, "one_simulated_cycle": {"about": "Cycle 3 of rev-vdW-DF2's simulation at 300 °C, on each nm². Only the largest amounts are given.", "doses": [{"dose": "Rh(CH2CHCHCH2)Cp", "gases_given_off_less_taken_up": {"H2O(g)": 5.4, "H2(g)": 3.0, "Rh(CH2CHCHCH2)Cp(g)": -2.0, "CO2(g)": 1.8, "CO(g)": 0.76, "CH2CHCHCH2(g)": 0.63, "CHCCCH(g)": 0.11}, "left_after_its_purge": {"C*": 9.8, "CHC*": 1.3}}, {"dose": "O2", "gases_given_off_less_taken_up": {"O2(g)": -18, "CO2(g)": 12, "H2O(g)": 0.67}, "left_after_its_purge": {"O*": 9.8}}]}, "simulated_window_up_to_400_°C": {"rev-vdW-DF2": "175 to 400 °C", "r²SCAN+rVV10": "175 to 400 °C", "optB88-vdW": "200 to 400 °C", "RPBE": "175 to 375 °C", "agreement": "All have one, and share 200 to 375 °C.", "rev-vdW-DF2, if every adsorbate crowds every other": "275 and 325 to 400 °C", "what the precursor's own deposition leaves of each window if its carbon can also become graphite with no barrier": {"rev-vdW-DF2": "175 to 250 °C", "r²SCAN+rVV10": "175 to 325 °C", "optB88-vdW": "none", "RPBE": "175 °C"}, "caveat": "Within rev-vdW-DF2's window, a long dose of the precursor by itself favours solid C. It might go on decomposing on that solid, which the model can't show, so a real window may end far lower.", "solids_within_a_cycle": "At 300 °C rev-vdW-DF2 favours solid C after Rh(CH2CHCHCH2)Cp, by 0.98 eV an atom; and RhO2 after O2, by 0.44 eV an atom. The model keeps such atoms on top, for another dose to remove, so a real film may be less pure, or that solid.", "self-limited growth, without the window's other conditions": {"rev-vdW-DF2": "175 to 400 °C", "r²SCAN+rVV10": "175 to 400 °C", "optB88-vdW": "175 to 400 °C", "RPBE": "175 to 375 °C"}}}